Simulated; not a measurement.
{"formula": "Na3GaNp3S8", "space_group": "R-3m", "property": "orbital make-up of the electronic states", "method": {"name": "r²SCAN, with Löwdin's projections of the states", "program": "our DFT code", "known_error": "In our tests on 61 crystals, our DFT code and VASP agreed within 0.05 eV on a centre and 1 point on a share nine times in ten, but another choice of orbitals often changes a share by 10 to 60% of itself, and typically moves a centre by 0.1 eV, or by 0.3 for an early metal's d and 0.7 for a metal's p."}, "notes": ["Our DFT code projects the states on free atoms' orbitals, made orthogonal by Löwdin's method, and our own script averages over energy, so counts and shares are approximate.", "A shell's centre is the mean energy of the middle 80% of its filled states, over all its element's atoms, and its marks are the means around their 10% and 90% points. Its count includes its share of the bonds, so a formally empty shell has one too.", "Energies are from the Fermi level, and states are counted down to −12 eV, or −17 for Ga 4s, Ga 4p, Np 6d and S 3p. A shell may have gaps between its marks, so its centre is a mean and needn't be a level. Weight in a distant band can pull a mark far out, and the centre too.", "In reality the 5f states of Np are much changed by spin–orbit coupling and by correlation, which are left out, so their figures are only a rough guide.", "Densities of states are of both spins, and are converged to about 5%, except beside narrow peaks and in dips. Those at the Fermi level are averaged over about 0.1 eV, so beside a steep edge they take in its tail.", "The rest of the states lies in shells that aren't named, such as most elements' outer s, or in no orbital, as between the atoms. Most metals' empty p shells aren't projected on, so their neighbours' counts and shares take in part of that weight.", "The d shell of Np is wide enough to take in part of the neighbours' states, so its weight in the filled states and at the Fermi level can be too high.", "The remaining notes are on the crystal's structure and ground state.", "A partly filled 5f shell has several states in r²SCAN, and a calculation can end in one that is up to 0.1 eV per atom above the lowest, with another gap and another ranking of the magnetic orders.", "The ground state's moments on neptunium are the spins alone, without the orbital moments that spin–orbit coupling brings. The real moments on neptunium, and their order, may be quite different, or they may vanish.", "r²SCAN puts the filled 5f levels of neptunium too high and the empty ones too low, which can close a gap, and then makes its magnetic order unreliable.", "r²SCAN can give a metal moments that are too large, or that the real one lacks, and can choose the wrong order."], "caution": "The crystal's structure or ground state is in some doubt; see the notes after the results.", "values": {"filled_shells": {"Ga 4s": {"electrons_per_atom": 1.0, "centre_eV": -7.27, "lower_mark_eV": -13.3, "upper_mark_eV": -4.8}, "Ga 4p": {"electrons_per_atom": 1.6, "centre_eV": null, "lower_mark_eV": null, "upper_mark_eV": -3.1}, "Np 6d": {"electrons_per_atom": 2.0, "centre_eV": null, "lower_mark_eV": null, "upper_mark_eV": -2.0}, "Np 5f": {"electrons_per_atom": 4.1, "centre_eV": -0.9, "lower_mark_eV": -2.4, "upper_mark_eV": -0.4}, "S 3p": {"electrons_per_atom": 4.7, "centre_eV": -2.95, "lower_mark_eV": -4.4, "upper_mark_eV": -1.8}}, "states_at_the_fermi_level_per_eV_per_atom": 0.16, "mean_states_per_eV_per_atom_in_ranges_from_the_fermi_level": {"−1.5 to 0 eV": 0.49, "−0.3 to 0 eV": 0.24, "0 to 0.3 eV": 0.2, "0 to 1.5 eV": 0.39}, "shares_at_the_fermi_level_percent": {"Np 5f": 66, "S 3p": 22, "Np 6d": 9, "Ga 4s": 1, "the rest": 3}, "states_at_the_fermi_level_per_eV_per_atom_of_its_element": {"Ga 4s": 0.017, "Ga 4p": 0.001, "Np 6d": 0.068, "Np 5f": 0.53, "S 3p": 0.065}}, "structure": {"cell": {"a": 7.954, "c": 19.855}, "sites": [["Na", "9d", 0.5, 0, 0.5], ["Ga", "3a", 0, 0, 0], ["Np", "9e", 0.5, 0, 0], ["S", "6c", 0, 0, 0.256], ["S", "18h", 0.1535, 0.8465, 0.071]], "relaxed_in": "r²SCAN", "starting_structure": "a calculated one from the Alexandria database"}, "ground_state": {"method": "r²SCAN", "program": "our DFT code", "energy_above_hull_meV_per_atom": 89, "magnetic_order": "ferromagnetic", "kind_of_order_is_decided_in_this_method": false}, "notes_on_the_results": {"notes": ["Part of Ga 4p lies far down, among the s bands, which pull its lower mark down to −12.7 eV, and can pull its centre too, which comes out at −6.68 eV, so neither is given as a value.", "Part of Np 6d lies far down, among the s bands, which pull its lower mark down to −12.8 eV, and can pull its centre too, which comes out at −4.82 eV, so neither is given as a value.", "Within 1.5 eV of the Fermi level the density of states, per eV and atom and averaged over about 0.1 eV, is highest (1.78) at −0.80 eV. It stays above half of that from −0.93 to −0.63 eV. Unaveraged, it is under 0.002, as in a gap or a very light band, from about −1.49 to −0.94 eV.", "The remaining notes are on the crystal's structure and ground state.", "The magnetic order is undecided, since the lowest states are too close to rank with confidence."]}, "run_times": {"this_property": ["Our DFT code, r²SCAN single point with density of states (15 atoms, 6×6×6 k-mesh, 10×10×10 k-mesh for the density of states, spin-polarised): 2.5 min on 16 vCPUs (Intel Xeon)."]}}